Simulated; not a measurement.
{"formula": "GaAlAs2", "space_group": "P-4m2", "property": "a dopant's or impurity's charge states, levels and formation energy", "of": {"defect": "Hf on Ga's site"}, "series": ["Guests on Ga's site in GaAlAs2 (P-4m2)", "Hf on Ga's site in different crystals"], "results": {"r²SCAN": {"method": {"name": "r²SCAN supercell at one k-point, searched from several starting structures in PBEsol, corrected for its size, and set against HSE06's band edges, with the energies of the states that are stable or nearly so from a larger supercell of 96 atoms at four k-points", "program": "VASP 6.6.1 for the supercells and the alignment of the band edges, and our DFT code for the host's permittivities, gap in HSE06 and competing phases, with our own scripts for the search, the relaxations and the size correction", "known_error": "As it's run here, against 33 measured levels of 4d and 5d metals on a site (21 in Si or Ge), this method was 0.18 eV off on average, or 14% of the gap (35% at worst), and mostly too high, where guessing mid-gap is 26% off. Any that it didn't find in the gap (5) count as at its edge. That passed our mark. As it's run here, 16 levels of single donors were 0.12 eV from measured ones on average, or 39% of their mean depth. It gave no value for 4 more, which may be the harder ones. The tests of the method as it's run here weren't blind: the calculation, and our rules for which values count, were refined after results on those cases had been seen, though nothing was fitted to them. With earlier builds and no larger supercell, a blind test missed our pass mark on 20 donors, whose depths were 0.15 eV from measured ones on average (75% of the mean depth). Formation energies were checked only for 8 interstitial 3d metals in Si, and were 0.43 eV (16%) from measured ones on average, and mostly too low.", "formation_energies": "They are VASP's, all raised by 0.01 eV, which is our DFT code's difference from it on single points at a charge of +1, each with its own elements. That is because VASP's PAW files here are lighter."}, "values": {"host_band_gap_in_HSE06_eV": 1.85, "stable_charges": [1, 0], "transition_levels": [{"charges": "+1/0", "above_valence_band_eV": 1.45, "below_conduction_band_eV": 0.4}], "formation_energy_with_fermi_level_at_valence_band_top_eV": {"+1": 1.01, "0": 2.46, "-1": 4.6, "-2": 6.78}, "formation_energy_with_fermi_level_in_mid_gap_eV": 1.94, "growth_for_these_energies": {"favours_the_defect": "most", "chemical_potentials_from_elements_at_0_K_eV": {"Hf": -2.08, "Ga": -0.68}, "in_equilibrium_with": ["solid GaAs from the Materials Project", "solid HfAs from the Materials Project"]}, "unpaired_electrons": {"+1": 0, "0": 1}, "capture_of_a_carrier": {"check_of_the_relaxation_energy": {"method": "r²SCAN in VASP, on its own structures, corrected for each cell's size", "in_the_first_supercell_at_one_k_point_eV": 0.1, "in_96_atoms_with_four_k_points_eV": 0.09}, "charge_before": 0, "captures": "hole", "zero_phonon_line_eV": 1.45, "relaxation_energy_eV": 0.1, "mean_phonon_energy_meV": null, "huang_rhys_factor": null, "classical_barrier_to_nonradiative_capture_eV": null, "emission_peak_if_radiative_eV": 1.35, "emission_width_at_300_K_eV": 0.17}}, "bader_charges": {"method": "Bader's partition of r²SCAN's density in our DFT code, on VASP's structures and spins, in units of e. They are usually much smaller than formal charges.", "by_the_cell's_charge": {"+1": {"guest": 1.85, "atom_that_it_replaces": 0.79, "nearest_neighbours": [{"element": "As", "count": 4, "mean_charge": -1.6, "in_the_perfect_crystal": -1.45}]}, "0": {"guest": 1.67, "atom_that_it_replaces": 0.79, "nearest_neighbours": [{"element": "As", "count": 4, "mean_charge": -1.64, "in_the_perfect_crystal": -1.45}]}}}, "second_code": {"method": "Our DFT code repeated the stable states in r²SCAN as single points on VASP's structures and spins, with its own PAW files and its own energies of the elements. It then searched each for a lower electronic state, with the spin free and the atoms held. The structures, the band edges, any change in a larger supercell and any hydrogen-like estimate are taken from the first calculation, so those aren't checked.", "levels_above_valence_band": {"(+1/0)": {"VASP_eV": 1.45, "dft_eV": 1.45, "difference_as_percent_of_the_gap": -0.2}}, "formation_energy_from_the_elements_in_mid_gap": {"VASP_eV": 0.53, "dft_eV": 0.54, "difference_as_percent": 1.9}, "search_by_charge": {"+1": "It found no state more than 0.05 eV lower.", "0": "It found no state more than 0.05 eV lower."}}, "g0w0": {"method": "Our DFT code ran G₀W₀ from r²SCAN, without spin–orbit coupling, on the host's own cell, with a k-mesh of 4×4×3, and on the defect's closed shells, with the supercell's 48 sites and one k-point. A closed shell's quasiparticle gives the level with the atoms held, and our own code corrects that for the cell's size, taking its charge as a point. VASP's energy of the relaxation that follows is added where an electron leaves, and subtracted where one arrives. A level that takes several electrons at once is the mean of its steps. These levels weren't converged in the cell's size or checked against measurements, and a d or f level can depend strongly on the functional from which G₀W₀ starts.", "host's_gap_eV": 2.04, "levels": {"(+1/0)": {"r²SCAN's_level_as_percent_of_HSE06's_gap": 79, "G₀W₀'s_level_above_its_valence_band_eV": 1.61, "as_percent_of_its_gap": 79, "steps": [{"from_charge": 1, "to_charge": 0, "G₀W₀'s_level_with_the_atoms_held_eV": 1.69, "r²SCAN's_relaxation_energy_eV": 0.1, "change_in_a_larger_supercell_eV": 0.02}]}}}}, "HSE06": {"method": {"name": "HSE06 supercell at one k-point, with the atoms relaxed from where r²SCAN left them after a search in PBEsol, and corrected for its size, with r²SCAN's changes of energy in a larger supercell of 96 atoms at four k-points", "program": "Our DFT code, after the semilocal runs in VASP 6.6.1, with our own scripts for the search, the relaxations and the size correction", "known_error": "As it's run here, against 33 measured levels of 4d and 5d metals on a site (21 in Si or Ge), this method was 0.12 eV off on average, or 10% of the gap (32% at worst), and mostly too high, where guessing mid-gap is 26% off. Any that it didn't find in the gap (6) count as at its edge. That passed our mark. As it's run here, 19 levels of single donors were 0.10 eV from measured ones on average, or 32% of their mean depth. It gave no value for 1 more, which may be the harder ones. The tests of the method as it's run here weren't blind: the calculation, and our rules for which values count, were refined after results on those cases had been seen, though nothing was fitted to them. With an earlier build of VASP, no larger supercell and the atoms held, a blind test missed our pass mark on 20 donors, whose depths were 0.13 eV from measured ones on average (59% of the mean depth)."}, "values": {"host_band_gap_eV": 1.85, "stable_charges": [1, 0], "transition_levels": [{"charges": "+1/0", "above_valence_band_eV": 1.46, "below_conduction_band_eV": 0.39}], "capture_of_a_carrier": {"check_of_the_relaxation_energy": {"method": "r²SCAN in VASP, on its own structures, corrected for each cell's size", "in_the_first_supercell_at_one_k_point_eV": 0.1, "in_96_atoms_with_four_k_points_eV": 0.09}, "charge_before": 0, "captures": "hole", "zero_phonon_line_eV": 1.46, "relaxation_energy_eV": 0.1, "mean_phonon_energy_meV": null, "huang_rhys_factor": null, "classical_barrier_to_nonradiative_capture_eV": null, "emission_peak_if_radiative_eV": 1.36, "emission_width_at_300_K_eV": 0.17}}}, "DD-RSH-CAM": {"method": {"name": "DD-RSH-CAM supercell at one k-point, with the atoms relaxed from where r²SCAN left them after a search in PBEsol, and corrected for its size, with r²SCAN's changes of energy in a larger supercell of 96 atoms at four k-points", "program": "Our DFT code, after the semilocal runs in VASP 6.6.1, with our own scripts for the search, the relaxations and the size correction", "known_error": "As it's run here, against 31 measured levels of 4d and 5d metals on a site (21 in Si or Ge), this method was 0.17 eV off on average, or 13% of the gap (32% at worst), and mostly too high, where guessing mid-gap is 25% off. Any that it didn't find in the gap (6) count as at its edge. That passed our mark. It gave no value for 2 more. As it's run here, 20 levels of single donors were 0.15 eV from measured ones on average, or 50% of their mean depth, and mostly too deep. The tests of the method as it's run here weren't blind: the calculation, and our rules for which values count, were refined after results on those cases had been seen, though nothing was fitted to them. With an earlier build of VASP, no larger supercell and the atoms held, a blind test missed our pass mark on 17 donors, whose depths were 0.19 eV from measured ones on average (79% of the mean depth)."}, "values": {"host_band_gap_eV": 2.01, "stable_charges": [1, 0], "transition_levels": [{"charges": "+1/0", "above_valence_band_eV": 1.51, "below_conduction_band_eV": 0.5}], "capture_of_a_carrier": {"check_of_the_relaxation_energy": {"method": "r²SCAN in VASP, on its own structures, corrected for each cell's size", "in_the_first_supercell_at_one_k_point_eV": 0.1, "in_96_atoms_with_four_k_points_eV": 0.09}, "charge_before": 0, "captures": "hole", "zero_phonon_line_eV": 1.51, "relaxation_energy_eV": 0.1, "mean_phonon_energy_meV": null, "huang_rhys_factor": null, "classical_barrier_to_nonradiative_capture_eV": null, "emission_peak_if_radiative_eV": 1.41, "emission_width_at_300_K_eV": 0.17}}}}, "agreement": "The functionals r²SCAN, HSE06 and DD-RSH-CAM agree that this defect can turn positive (a donor level), and that it is stable at a charge of +1 and 0. A level counts here however deep it is, and needn't dope the crystal. The one level that can be compared is (+1/0): r²SCAN, HSE06 and DD-RSH-CAM put it 78%, 79% and 75% of the way up their gaps, and differ by 4% of the gap. These results aren't independent: the hybrids start from r²SCAN's structures and spins, or from each other's, and try no other charge, and r²SCAN takes HSE06's band edges.", "formation_energy_from_the_elements_in_mid_gap": {"about": "The guest comes from its element at 0 K, and any atom that it replaces returns to its own, so no compound limits their chemical potentials. The Fermi level is in the middle of HSE06's gap, and each method has its own lowest charge there. The elements have r²SCAN's structures and magnetic orders in each method, but for weak moments and moves worth under 0.05 eV, and any change that r²SCAN found in a larger supercell is added in each. Unless it's noted otherwise, the r²SCAN and rev-vdW-DF2 values are VASP's, shifted by our DFT code's difference from it on single points in r²SCAN. The HSE06 value comes from the same code and supercells as its levels, with no dispersion forces. The rev-vdW-DF2 value comes from single points in VASP on r²SCAN's structures and spins, at each charge within 0.5 eV of the lowest in r²SCAN. HSE06's and rev-vdW-DF2's formation energies haven't been checked against measurements. HSE06's value rests on elemental Hf, and a hybrid is poorly suited to a metal with partly filled d bands.", "r²SCAN": {"program": "VASP, shifted towards our DFT code", "charge": 1, "energy_eV": 0.54}, "HSE06": {"program": "our DFT code", "charge": 1, "energy_eV": 0.67, "by_charge_with_fermi_level_at_valence_band_top_eV": {"+1": -0.25, "0": 1.21}}, "rev-vdW-DF2": {"program": "VASP, shifted towards our DFT code", "charge": 1, "energy_eV": 0.79}, "agreement": {"on_the_sign": "they agree", "spread_eV": 0.25, "spread_as_percent_of_the_mean_size": 38}}, "explaining_quantities": {"about": "These are for the first supercell, and the charges that came out stable, except those whose energy is only an estimate. Each functional relaxes from the last one's structure, and stops once it's predicted to gain under 8 meV more (16 in r²SCAN, after its first step), so distances may be a few hundredths of an Å off its own minimum, or still the last one's. One k-point can split bonds that should be equal, by as much as 6% for a soft centre in a narrow gap, and so a splitting of that size doesn't show a real distortion. A guest's move off its site may be false too. Orbitals are Kohn–Sham ones at the supercell's one k-point, which misses the band edges, and count from that functional's own valence-band top with no correction for the cell's charge, so they aren't transition levels. The nearest atoms needn't all be bonded.", "host_band_edges_on_r²SCAN's_structure_with_the_mean_potentials_aligned": {"r²SCAN": {"valence_band_top_eV": 0.0, "conduction_band_bottom_eV": 1.45}, "HSE06": {"valence_band_top_eV": -0.2, "conduction_band_bottom_eV": 1.65}}, "host_static_permittivity_in_r²SCAN_principal_values": [11.8, 11.8, 11.8], "r²SCAN": {"moments_and_shares": "within VASP's atomic spheres", "nearest_atoms_of_the_replaced_atom_Å": {"As": [2.46, 2.46, 2.46, 2.46]}, "by_charge": {"+1": {"no_atom_moved_in_this_functional": true, "nearest_atoms_Å": {"As": [2.56, 2.56, 2.56, 2.56]}, "guest_off_its_site_Å": 0.05, "largest_move_of_a_host_atom_Å": 0.14, "the_cell's_moment_μB": 0, "highest_filled_orbital": {"eV": -0.29, "percent_on_the_guest": 3}, "lowest_empty_orbital": {"eV": 1.43, "percent_on_the_guest": 61}}, "0": {"nearest_atoms_Å": {"As": [2.57, 2.57, 2.59, 2.59]}, "guest_off_its_site_Å": 0.03, "largest_move_of_a_host_atom_Å": 0.16, "the_cell's_moment_μB": 1, "moment_on_the_guest_μB": 0.44, "highest_filled_orbital": {"eV": 1.32, "percent_on_the_guest": 63}, "lowest_empty_orbital": {"eV": 1.86, "percent_on_the_guest": 69}}}}, "HSE06": {"moments_and_shares": "Hirshfeld's and Voronoi's, in our DFT code", "nearest_atoms_of_the_replaced_atom_Å": {"As": [2.46, 2.46, 2.46, 2.46]}, "by_charge": {"+1": {"nearest_atoms_Å": {"As": [2.59, 2.59, 2.59, 2.6]}, "guest_off_its_site_Å": 0.03, "largest_move_of_a_host_atom_Å": 0.16, "the_cell's_moment_μB": 0, "highest_filled_orbital": {"eV": -0.33, "percent_on_the_guest": 2}, "lowest_empty_orbital": {"eV": 1.85, "percent_on_the_guest": 40}}, "0": {"nearest_atoms_Å": {"As": [2.58, 2.59, 2.59, 2.59]}, "guest_off_its_site_Å": 0.05, "largest_move_of_a_host_atom_Å": 0.17, "the_cell's_moment_μB": 1, "moment_on_the_guest_μB": 0.55, "highest_filled_orbital": {"eV": 1.32, "percent_on_the_guest": 46}, "lowest_empty_orbital": {"eV": 2.28, "percent_on_the_guest": 14}}}}, "DD-RSH-CAM": {"moments_and_shares": "Hirshfeld's and Voronoi's, in our DFT code", "nearest_atoms_of_the_replaced_atom_Å": {"As": [2.46, 2.46, 2.47, 2.47]}, "by_charge": {"+1": {"nearest_atoms_Å": {"As": [2.59, 2.59, 2.59, 2.59]}, "guest_off_its_site_Å": 0.03, "largest_move_of_a_host_atom_Å": 0.15, "the_cell's_moment_μB": 0, "highest_filled_orbital": {"eV": -0.33, "percent_on_the_guest": 2}, "lowest_empty_orbital": {"eV": 1.94, "percent_on_the_guest": 38}}, "0": {"nearest_atoms_Å": {"As": [2.57, 2.59, 2.59, 2.59]}, "guest_off_its_site_Å": 0.07, "largest_move_of_a_host_atom_Å": 0.17, "the_cell's_moment_μB": 1, "moment_on_the_guest_μB": 0.53, "highest_filled_orbital": {"eV": 1.32, "percent_on_the_guest": 45}, "lowest_empty_orbital": {"eV": 2.33, "percent_on_the_guest": 35}}}}}, "structure": {"host": {"relaxed_in": "r²SCAN", "relaxed_by": "our DFT code", "cell": {"a": 4.014, "c": 5.669}, "sites": [["Ga", "1a", 0, 0, 0], ["Al", "1c", 0.5, 0.5, 0.5], ["As", "2g", 0, 0.5, 0.2507]], "starting_structure": "an ordered model of a disordered alloy, made by putting other elements into a structure from the Materials Project or the Crystallography Open Database and relaxing it with the learned potential PET-OMat"}, "defect_in_r²SCAN": {"supercell_vectors_Å": [[-4.014, -8.028, -5.669], [4.014, -8.028, 5.669], [-8.028, 4.014, 5.669]], "the_16_nearest_atoms_from_the_guest_by_charge_Å": {"+1": [["As", 0.01, 2.11, 1.44], ["As", 0.0, -2.12, 1.43], ["As", 2.08, -0.01, -1.5], ["As", -2.08, -0.01, -1.5], ["Al", -2.03, 2.0, 2.83], ["Al", 2.04, -2.03, 2.82], ["Al", 2.05, 2.02, 2.83], ["Al", -2.03, -2.04, 2.83], ["Ga", 0.01, 4.06, -0.09], ["Ga", 4.06, -0.02, 0.01], ["Ga", -4.07, -0.02, -0.01], ["Al", -2.0, 2.02, -2.9], ["Al", 2.02, 2.02, -2.91], ["Al", -2.01, -2.04, -2.91], ["Ga", 0.02, -4.08, -0.08], ["Al", 2.02, -2.05, -2.9]], "0": [["As", 0.02, -2.09, 1.51], ["As", 0.02, 2.09, 1.51], ["As", 2.15, 0.0, -1.45], ["As", -2.13, -0.01, -1.47], ["Al", -2.02, 2.03, -2.84], ["Al", -2.01, -2.03, -2.84], ["Al", 2.04, -2.03, -2.82], ["Al", 2.04, 2.03, -2.83], ["Ga", 0.01, 4.04, 0.03], ["Ga", 0.03, -4.04, 0.03], ["Al", -1.99, 2.02, 2.89], ["Al", -2.0, -2.02, 2.9], ["Ga", -4.07, -0.01, 0.05], ["Al", 2.04, -2.02, 2.89], ["Al", 2.04, 2.03, 2.89], ["Ga", 4.1, 0.01, 0.05]]}}}, "notes": {"on all the methods": ["Charges from +1 to −3 were calculated, in a supercell of 48 atoms whose images lie 10.6 Å apart. There, at one mean-value k-point, away from Γ, VASP relaxed 60 defect structures with PBEsol, and then, with r²SCAN, the best at each charge that the defect held. A relaxation stops, often at its first step in the second functional, once it is predicted to gain under 4 meV more in the first or 8 meV in the second (16 after its first step), and that gain is counted. One that runs out of steps may have up to 50 meV left. The size correction (after Kumagai and Oba) uses a static permittivity of 11.8. Of the structures in PBEsol, 32 began from random distortions, at charges of +1, 0, −1 and −2. Where PBEsol left other forms near the best there, the lowest few were relaxed in r²SCAN too. Last, five in PBEsol began from the best structure of a nearby charge. That stage found no clearly lower state that is counted.", "Only the nearest neighbours are listed, so longer bonds may be left out.", "Every value leaves out spin–orbit coupling, which in r²SCAN narrows the host's gap by 0.10 eV (7%). It is strong in the 5d shell of Hf, so any level or spin that involves that shell is less sure.", "The host was relaxed with its symmetry kept. On a coarser k-mesh that both codes took, VASP's gap with the supercell's PAW files differs from our DFT code's in HSE06 by −0.003 eV (−0.2%), and in DD-RSH-CAM by −0.003 eV (−0.2%).", "DD-RSH-CAM's share of exact exchange comes from the electronic permittivity in r²SCAN, and wasn't made self-consistent. Fitted to the screening in the random-phase approximation on r²SCAN's bands, its inverse range is 1.20 Å⁻¹.", "The search can still miss a lower structure. In 91 settled defects of a random sample, twelve further random starting structures at each charge that they held lowered the least energy at some Fermi level by over 0.1 eV in 11, in r²SCAN's first supercell. The median of those falls was 0.4 eV (17% of the gap), and the largest 1.9 eV. Counting unstable charges too, 27 of 424 states fell by over 0.1 eV. This record's values include no such further random structures.", "To scale any error here, 0.1 eV is 5.4% of this crystal's gap in HSE06. The tests and other runs of ours that the methods' notes cite mostly used earlier builds of the programs."], "on r²SCAN": ["Aligned by the mean electrostatic potential, HSE06's valence-band top lies 0.20 eV below r²SCAN's, and its conduction-band bottom 0.19 eV above r²SCAN's, whose gap is 1.45 eV with the supercell's settings. Unless it is said below, a deep level stays put while those edges move, so its depth changes by that edge's shift.", "With r²SCAN, VASP also relaxed the states that are stable or nearly so in a larger supercell, of 96 atoms whose images lie 13.9 Å apart, and corrected them likewise. That changed their energies by +0.07 eV at +1, +0.09 eV at 0, +0.15 eV at 0 with the electron trapped and +0.24 eV at −1. In that cell they and the perfect crystal were last relaxed with four k-points in place of one, which by itself changed their energies by up to 0.06 eV, except that a state with a trapped or a widely spread carrier kept one, and takes that change from a state without it. The results include those changes, while the structures and the relaxation that follows a capture are the first cell's. Any other charge takes the change of the nearest one that was repeated without a trapped carrier. Counting from the valence-band top, the first cell alone gave (+1/0) at 1.43 eV.", "No negative state was found to be stable in the gap (though the crossing (0/−1) lies only 0.29 eV inside the conduction band).", "At a charge of +1, it has 4 As at 2.56 Å, where Ga had 4 As at 2.46 Å. At a charge of 0, with one unpaired electron and 69% of the atoms' spin on one Hf, it has 4 As at 2.58 Å, where Ga had 4 As at 2.46 Å.", "At a charge of −1 it or the atoms near it can rearrange, but the best such structure that was found misses being stable by 0.29 eV where it comes nearest: it has 4 As at 2.54 to 2.70 Å and 1 Ga at 2.76 Å, where Ga had 4 As at 2.46 Å, and lies 0.3 Å off the site, and one Ga atom has moved 1.3 Å towards the defect's site.", "These energies put the crystal 4 meV per atom above its competing phases of other formulas, which is within the functional's error, so it is taken as level with them, which narrows the chemical potentials' range or fixes them.", "At a charge of 0 the defect can capture a hole from the valence-band top, which frees 1.45 eV. The atoms then move, by 1.7 amu^½ Å in mass-weighted distance, and give 0.10 eV to phonons, so the emission peaks at 1.35 eV. Of that relaxation, 0.04 eV is the correction for the cell's size, mostly for the ions' polarisation beyond it. The motion and its forces are only those within the cell. They relax too little within the cell for the phonons' energy to be told from noise, but by a classical estimate the band is 0.17 eV wide at half its height at 300 K. As it came, that energy is 31 meV, for a Huang–Rhys factor of 3.2, which is only for information. The two states' parabolas cross 4.6 eV up, which is the classical barrier to capture without light. Any error in HSE06's gap passes into these energies. This isn't the light of a transition within Hf's own d or f shells, which wasn't calculated. With so little relaxation the barrier can't be told from noise either. In our tests of an earlier version of this method in GaN, emission peaks were 0.15 to 0.9 eV too low, or 4 to 26% of its gap.", "Where Hf has a partly filled d or f shell, its levels are less sure, since r²SCAN misplaces such a shell.", "With the Fermi level at the valence-band top, the formation energy is 9.41 eV at a charge of −3. By these runs that charge is never stable, and in a larger cell the defect may not keep it.", "The chemical potentials rest on energies at 0 K in r²SCAN, by our DFT code, of the elements, the host and any competing phases, each relaxed within its symmetry and searched for lower magnetic states in small cells. Those phases were picked from lists of known and predicted crystals by earlier calculations and learned potentials' estimates, so one may have been missed. Unmeasured cells that seem to be only the host with a little of the guest weren't counted.", "The formation energy depends only on the difference between the two chemical potentials, and other pairs may give the same."], "on HSE06": ["Our DFT code then relaxed the perfect cell and seven of the defect's structures in HSE06, on the same lattice. The perfect cell's atoms hardly moved. The valence-band top and the gap of 1.85 eV are HSE06's by our DFT code for the crystal's own cell, whose atoms were relaxed likewise, but on a k-mesh and with its symmetry kept. That hardly changed the gap.", "At each structure's end our DFT code searched for a lower electronic state, with the net spin free. The atoms were held in that search, so it can miss a state that is lower only once they have moved. For the states that count it found none more than 0.03 eV lower.", "With r²SCAN, VASP also relaxed the states that are stable or nearly so in a larger supercell, of 96 atoms whose images lie 13.9 Å apart, and corrected them likewise. That changed their energies by +0.07 eV at +1, +0.09 eV at 0 and +0.24 eV at −1. In that cell they and the perfect crystal were last relaxed with four k-points in place of one, which by itself changed their energies by up to 0.06 eV, except that a state with a trapped or a widely spread carrier kept one, and takes that change from a state without it. HSE06 wasn't run in that cell, and its energies at those charges are given the same changes. Any other charge takes the change of the nearest one that was repeated without a trapped carrier. Where its own electron is spread and not trapped, that state takes the change of the one without it.", "As the Fermi level rises through the gap, the defect's charge goes from +1 to 0. (+1/0) lies 1.46 eV above the valence-band top and 0.39 eV below the conduction-band bottom. No negative state was found to be stable in the gap (though the crossing (0/−1) lies only 0.32 eV inside the conduction band).", "Counting from the valence-band top, the study from r²SCAN's energies, in the same gap, has (+1/0) at 1.45 eV.", "At a charge of +1, it has 4 As at 2.59 Å, where Ga had 4 As at 2.46 Å. At a charge of 0, with one unpaired electron and 55% of the atoms' spin on one Hf, it has 4 As at 2.59 Å, where Ga had 4 As at 2.46 Å.", "At a charge of −1 it can rearrange, but the best such structure that was found misses being stable by 0.32 eV where it comes nearest: it has 4 As at 2.56 to 2.70 Å and 1 Ga at 2.77 Å, where Ga had 4 As at 2.46 Å, and lies 0.3 Å off the site, and one Ga atom has moved 1.3 Å towards the defect's site.", "The defect's own relaxation in HSE06 gained 0.01 eV at +1, 0.00 eV at 0, 0.02 eV at −1, 0.02 eV at −2 and 0.02 eV at −3.", "At a charge of 0 the defect can capture a hole from the valence-band top, which frees 1.46 eV. The atoms then move, by 1.7 amu^½ Å in mass-weighted distance, and give 0.10 eV to phonons, so the emission peaks at 1.36 eV. Of that relaxation, 0.04 eV is the correction for the cell's size, mostly for the ions' polarisation beyond it. The motion and its forces are only those within the cell. They relax too little within the cell for the phonons' energy to be told from noise, but by a classical estimate the band is 0.17 eV wide at half its height at 300 K. As it came, that energy is 31 meV, for a Huang–Rhys factor of 3.3, which is only for information. The two states' parabolas cross 4.6 eV up, which is the classical barrier to capture without light. Any error in HSE06's gap passes into these energies. This isn't the light of a transition within Hf's own d or f shells, which wasn't calculated. With so little relaxation the barrier can't be told from noise either. This hybrid's light, as it's calculated here, wasn't checked against measurement.", "Where Hf has a partly filled d or f shell, its levels are less sure, since its starting structures and spins come from semilocal functionals, and a hybrid too can misplace such a shell."], "on DD-RSH-CAM": ["Our DFT code then relaxed the perfect cell and seven of the defect's structures in DD-RSH-CAM, on the same lattice. The perfect cell's atoms moved by up to 0.01 Å, which gained 0.01 eV, and the defect's structures were given the same moves beforehand. The valence-band top and the gap of 2.01 eV are DD-RSH-CAM's by our DFT code for the crystal's own cell, whose atoms were relaxed likewise, but on a k-mesh and with its symmetry kept. That narrowed the gap by 0.01 eV. DD-RSH-CAM's share of exact exchange falls from 100% at short range to 10% at long range, which is the inverse of the crystal's electronic permittivity, and is half way between at 0.4 Å.", "At each structure's end our DFT code searched for a lower electronic state, with the net spin free. The atoms were held in that search, so it can miss a state that is lower only once they have moved. For the states that count it found none more than 0.03 eV lower.", "With r²SCAN, VASP also relaxed the states that are stable or nearly so in a larger supercell, of 96 atoms whose images lie 13.9 Å apart, and corrected them likewise. That changed their energies by +0.07 eV at +1, +0.09 eV at 0 and +0.24 eV at −1. In that cell they and the perfect crystal were last relaxed with four k-points in place of one, which by itself changed their energies by up to 0.06 eV, except that a state with a trapped or a widely spread carrier kept one, and takes that change from a state without it. DD-RSH-CAM wasn't run in that cell, and its energies at those charges are given the same changes. Any other charge takes the change of the nearest one that was repeated without a trapped carrier. Where its own electron is spread and not trapped, that state takes the change of the one without it.", "As the Fermi level rises through the gap, the defect's charge goes from +1 to 0. (+1/0) lies 1.51 eV above the valence-band top and 0.50 eV below the conduction-band bottom. No negative state was found to be stable in the gap (though the crossing (0/−1) lies only 0.24 eV inside the conduction band).", "Counting from the valence-band top, the study from r²SCAN's energies, in HSE06's gap of 1.8 eV, has (+1/0) at 1.45 eV. That puts (+1/0) 0.40 eV below HSE06's conduction-band bottom.", "At a charge of +1, it has 4 As at 2.59 Å, where Ga had 4 As at 2.46 Å. At a charge of 0, with one unpaired electron and 53% of the atoms' spin on one Hf, it has 4 As at 2.58 Å, where Ga had 4 As at 2.46 Å.", "At a charge of −1 it can rearrange, but the best such structure that was found misses being stable by 0.24 eV where it comes nearest: it has 4 As at 2.56 to 2.69 Å and 1 Ga at 2.79 Å, where Ga had 4 As at 2.46 Å, and lies 0.3 Å off the site, and one Ga atom has moved 1.3 Å towards the defect's site.", "The defect's own relaxation in DD-RSH-CAM gained 0.01 eV at +1, 0.01 eV at 0, 0.03 eV at −1, 0.03 eV at −2 and 0.03 eV at −3.", "At a charge of 0 the defect can capture a hole from the valence-band top, which frees 1.51 eV. The atoms then move, by 1.8 amu^½ Å in mass-weighted distance, and give 0.10 eV to phonons, so the emission peaks at 1.41 eV. Of that relaxation, 0.04 eV is the correction for the cell's size, mostly for the ions' polarisation beyond it. The motion and its forces are only those within the cell. They relax too little within the cell for the phonons' energy to be told from noise, but by a classical estimate the band is 0.17 eV wide at half its height at 300 K. As it came, that energy is 30 meV, for a Huang–Rhys factor of 3.5, which is only for information. The two states' parabolas cross 4.8 eV up, which is the classical barrier to capture without light. Any error in DD-RSH-CAM's gap passes into these energies. This isn't the light of a transition within Hf's own d or f shells, which wasn't calculated. With so little relaxation the barrier can't be told from noise either. This hybrid's light, as it's calculated here, wasn't checked against measurement.", "Where Hf has a partly filled d or f shell, its levels are less sure, since its starting structures and spins come from semilocal functionals, and a hybrid too can misplace such a shell."]}, "run_times": ["HSE06 single point, with a search for lower states, in our DFT code, 2 runs (48 atoms): 100 to 471 s each on 8 vCPUs (AMD EPYC, Intel Xeon).", "HSE06 relaxation, with a search for lower states, in our DFT code, 8 runs (48 atoms): 65 to 713 s each on 8 vCPUs (AMD EPYC, Intel Xeon).", "HSE06 band edges of the host in our DFT code (4 atoms): 5 s on 16 vCPUs (AMD EPYC).", "HSE06 relaxation of the host's own cell in our DFT code (4 atoms): 9 s on 8 vCPUs (AMD EPYC).", "HSE06 band edges of the host in our DFT code (4 atoms): 15 s on 8 vCPUs (Intel Xeon).", "DD-RSH-CAM single point, with a search for lower states, in our DFT code, 2 runs (48 atoms): 183 to 246 s each on 8 vCPUs (AMD EPYC, Intel Xeon).", "DD-RSH-CAM relaxation, with a search for lower states, in our DFT code, 8 runs (48 atoms): 120 to 914 s each on 8 vCPUs (AMD EPYC, Intel Xeon).", "DD-RSH-CAM band edges of the host in our DFT code (4 atoms): 6 s on 16 vCPUs (AMD EPYC).", "DD-RSH-CAM relaxation of the host's own cell in our DFT code (4 atoms): 11 s on 8 vCPUs (AMD EPYC).", "DD-RSH-CAM band edges of the host in our DFT code (4 atoms): 22 s on 8 vCPUs (Intel Xeon).", "HSE06 single point of a reference in our DFT code, 2 runs (2 to 4 atoms): 21 to 23 s each on 8 vCPUs (AMD EPYC).", "r²SCAN single point, with a search for lower states, in our DFT code, 3 runs (48 atoms): 27 to 72 s each on 8 vCPUs (AMD EPYC, Intel Xeon).", "r²SCAN single point of a reference in our DFT code, 2 runs (2 to 4 atoms): 4 to 5 s each on 8 vCPUs (AMD EPYC).", "G₀W₀ of the host in our DFT code (4 atoms): 7 s on 16 vCPUs (AMD EPYC).", "G₀W₀ of a doped supercell in our DFT code (48 atoms): 59 s on 16 vCPUs (AMD EPYC)."]}